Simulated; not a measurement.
{"material": "amorphous Ge₂₅Si₂₂Se₅₃", "family": "selector and phase-change alloys", "design": {"base": "Se", "second": "Ge", "second_percent": 25, "third": "Si", "third_percent": 22, "fourth": null, "fourth_percent": 0}, "nominal_atomic_percent": {"Ge": 25.0, "Se": 53.0, "Si": 22.0}, "method": "One cell of this glass, which learned potentials quenched from the melt and DFT then relaxed. One cell's values scatter about the glass's. The melts were cooled under a load, which was chosen to bring six trial glasses near their measured densities. So fast a quench leaves more disorder than a real glass has, and the composition may really crystallise or unmix. VASP then calculated the cells in r²SCAN+rVV10 at one k-point, without spin. A cell counts as relaxed if no force is over 0.15 eV/Å. A learned potential proposes how the ions follow a strain or a field, and directions in which it slides are pinned. That can leave one cell's modulus a fifth too high. The moduli are Voigt's averages, an upper bound. Neighbours are counted within 0.4 Å of the sum of their covalent radii but not across four-membered rings, and their means are over the atoms. The mean bond length averages each kind of bond's median. The formation energy is from the elements' crystals and molecules, whose runs had their own cutoff and k-meshes, with no correction. The electrons' responses are plain r²SCAN's. The spectrum is of independent electrons on a finer mesh, with the empty bands raised by HSE06's shift. Tauc's line is fitted where α is 100,000 to 400,000 per cm. The index is at 1550 nm, from that spectrum alone. The index leaves out the defects' absorption, below the Tauc gap or under 0.25 eV in r²SCAN. A nearly gapless cell's index can be a fifth from the others'.", "check_against_measurements": {"summary": "Against measurements on chalcogenide films and glasses, this method's mean error, and its root-mean-square error in a change, were: density 3% low and 4% (32 cases, and 1 with no value); Young's modulus 14% low and 20% (32 cases); index 7% high and 11% (18 cases); dielectric constant κ 4% high and 24% (8 cases, and 2 with no value); Tauc gap 22% low and 29% (27 cases). Over amorphous materials of all sorts, they were 1% high and 2% for 50 bond lengths, and 1% high and 13% for 53 coordination numbers. Between like materials the Tauc gap did no better than predicting no change. There were too few cases to judge dielectric constant κ. No formation energy or thermal conductivity was compared.", "properties": {"density": {"bar": "met", "least_change_taken_as_resolved": "10%"}, "Young's modulus": {"bar": "missed, with an error in a change of 20%, against a bar of 13% and 44% for predicting no change", "least_change_taken_as_resolved": "22%"}, "refractive index": {"bar": "missed, with an error in a change of 11%, against a bar of 3.5% and 22% for predicting no change", "least_change_taken_as_resolved": "13%"}, "mean bond length": {"bar": "missed, with an error in a change of 2.7% among films, against a bar of 2% and 22% for predicting no change", "least_change_taken_as_resolved": "4%"}, "mean coordination number": {"bar": "missed, with an error in a change of 13% (15% among films), against a bar of 10% and 69% for predicting no change", "least_change_taken_as_resolved": "17%"}}, "failed": {"Tauc gap, between like materials": "an error in a change of 29%, against a bar of 9% and 24% for predicting no change"}}, "atoms_in_the_cell": {"Ge": 25, "Se": 53, "Si": 22}, "density_g_per_cm3": 3.942, "youngs_modulus_gpa": 25.268, "mean_coordination": 2.96, "mean_bond_length_angstrom": 2.401, "formation_energy_ev_per_atom": -0.212, "static_dielectric_constant": 12.801, "refractive_index": 2.825, "tauc_gap_ev": 1.204, "bulk_modulus_gpa": 18.486, "shear_modulus_gpa": 9.931, "electronic_dielectric_constant": 8.055, "hse06_gap_between_levels_at_gamma_ev": 0.689, "failures": [], "structure_from_the_learned_potential": {"cubic_cell_side_angstrom": 14.042, "positions_angstrom": {"Ge": [[1.936, 2.3, 9.845], [9.047, 4.282, 11.56], [11.256, 9.243, 5.845], [4.29, 12.321, 9.003], [6.9, 1.492, 5.427], [3.877, 0.037, 7.26], [10.113, 4.138, 6.181], [2.141, 0.478, 11.511], [11.209, 5.2, 12.51], [7.36, 1.524, 13.201], [1.775, 1.256, 7.658], [13.394, 4.073, 12.435], [5.944, 4.626, 7.378], [9.911, 12.185, 6.653], [11.47, 1.928, 6.053], [10.004, 3.408, 1.836], [8.731, 0.562, 9.076], [12.25, 1.704, 10.319], [0.447, 10.695, 13.74], [6.903, 12.768, 9.36], [3.79, 13.466, 4.874], [10.889, 8.081, 0.675], [1.346, 2.602, 5.623], [2.189, 12.193, 10.446], [1.942, 2.798, 2.482]], "Se": [[12.642, 7.343, 6.638], [4.345, 10.226, 7.793], [5.871, 7.112, 7.154], [7.855, 11.039, 7.721], [7.867, 11.588, 11.276], [0.902, 9.938, 2.167], [2.129, 7.171, 7.416], [5.236, 9.176, 1.202], [5.749, 12.386, 0.948], [10.604, 5.748, 9.193], [0.876, 8.302, 13.206], [11.567, 8.513, 3.344], [8.479, 10.515, 3.039], [7.802, 4.549, 1.499], [10.803, 13.052, 8.913], [1.441, 4.924, 13.223], [5.447, 4.623, 12.826], [6.068, 1.257, 11.171], [9.551, 0.684, 12.7], [3.777, 4.774, 5.213], [12.74, 12.159, 3.615], [9.014, 0.62, 6.585], [8.426, 0.054, 2.494], [11.519, 7.552, 12.077], [10.891, 9.74, 9.463], [7.922, 8.049, 10.281], [3.534, 8.491, 4.445], [11.503, 5.128, 0.824], [11.764, 10.574, 0.32], [3.679, 6.005, 1.656], [2.012, 13.322, 1.596], [6.947, 7.184, 3.517], [14.007, 0.753, 4.692], [3.579, 4.051, 9.748], [12.477, 1.29, 1.376], [5.688, 1.526, 7.609], [7.722, 4.021, 5.612], [3.371, 1.497, 13.285], [3.151, 11.053, 12.423], [1.037, 9.528, 9.723], [13.816, 3.583, 10.026], [3.89, 7.771, 10.758], [2.141, 11.749, 5.102], [10.828, 4.912, 3.909], [0.155, 13.523, 7.986], [7.192, 4.541, 9.638], [9.156, 7.954, 6.245], [5.918, 12.298, 4.791], [13.717, 0.296, 12.051], [5.172, 1.853, 2.254], [13.34, 3.88, 6.403], [8.489, 8.28, 0.061], [0.424, 6.039, 3.542]], "Si": [[8.638, 10.141, 9.737], [2.466, 4.977, 3.298], [7.523, 3.885, 13.432], [7.059, 12.258, 2.812], [13.068, 4.289, 4.14], [1.764, 2.834, 0.107], [9.861, 2.067, 10.884], [10.168, 7.709, 10.23], [3.933, 6.916, 6.036], [0.967, 12.042, 3.205], [3.212, 0.802, 2.904], [12.592, 10.249, 2.384], [12.269, 0.689, 8.163], [6.596, 0.437, 1.161], [13.752, 2.284, 3.05], [10.623, 6.423, 6.972], [7.377, 8.788, 1.936], [2.261, 9.092, 11.641], [4.829, 7.61, 2.806], [5.529, 3.514, 10.841], [2.989, 8.703, 8.857], [13.692, 1.986, 13.633]]}}, "structure_relaxed_by_dft": {"cubic_cell_side_angstrom": 14.075, "positions_angstrom": {"Ge": [[1.918, 2.351, 9.834], [9.116, 4.507, 11.525], [11.278, 9.334, 5.882], [4.351, 12.375, 9.016], [6.933, 1.562, 5.492], [3.908, 0.016, 7.251], [10.15, 4.178, 6.268], [2.056, 0.501, 11.456], [11.219, 5.105, 12.716], [7.4, 1.528, 13.206], [1.796, 1.254, 7.655], [13.457, 4.135, 12.501], [5.801, 4.561, 7.288], [9.919, 12.326, 6.69], [11.487, 1.943, 6.081], [10.095, 3.383, 1.918], [8.849, 0.607, 9.279], [12.289, 1.759, 10.336], [0.389, 10.703, 13.848], [6.966, 12.877, 9.355], [3.81, 13.445, 4.869], [10.987, 8.051, 0.679], [1.397, 2.572, 5.599], [2.283, 12.223, 10.436], [1.966, 2.791, 2.502]], "Se": [[12.682, 7.387, 6.495], [4.284, 10.297, 7.772], [5.813, 7.085, 7.168], [7.911, 11.112, 7.762], [7.677, 11.514, 11.277], [0.808, 9.935, 2.26], [2.083, 7.283, 7.381], [5.313, 9.177, 1.17], [5.733, 12.44, 0.922], [10.811, 5.824, 9.151], [0.915, 8.323, 13.263], [11.449, 8.591, 3.35], [8.539, 10.566, 2.935], [7.851, 4.455, 1.501], [10.869, 13.096, 8.968], [1.561, 4.845, 13.226], [5.55, 4.58, 12.797], [6.063, 1.228, 11.176], [9.563, 0.581, 12.682], [3.677, 4.812, 5.192], [12.71, 12.208, 3.651], [9.01, 0.704, 6.745], [8.395, 0.028, 2.553], [11.543, 7.468, 12.151], [10.907, 9.793, 9.674], [7.961, 8.003, 10.237], [3.548, 8.539, 4.402], [11.689, 5.131, 0.975], [11.823, 10.602, 0.281], [3.723, 6.023, 1.636], [1.99, 13.279, 1.659], [6.981, 7.215, 3.552], [14.06, 0.732, 4.723], [3.57, 4.068, 9.766], [12.562, 1.234, 1.365], [5.718, 1.481, 7.689], [7.759, 4.042, 5.636], [3.311, 1.281, 13.323], [3.157, 11.12, 12.453], [1.009, 9.626, 9.749], [13.834, 3.643, 10.04], [3.846, 7.825, 10.759], [2.089, 11.79, 5.187], [10.841, 4.908, 3.955], [0.155, 13.578, 8.08], [7.126, 4.406, 9.415], [9.192, 8.044, 6.328], [5.854, 12.128, 4.752], [13.639, 0.347, 12.052], [5.116, 1.873, 2.148], [13.432, 3.917, 6.38], [8.582, 8.183, 0.082], [0.358, 6.033, 3.394]], "Si": [[8.632, 10.134, 9.783], [2.438, 5.029, 3.244], [7.683, 3.88, 13.406], [7.027, 12.246, 2.798], [13.088, 4.29, 4.108], [1.818, 2.76, 0.109], [9.936, 2.208, 11.073], [10.218, 7.688, 10.285], [3.899, 6.967, 6.015], [0.918, 12.049, 3.282], [3.223, 0.757, 2.905], [12.545, 10.295, 2.412], [12.304, 0.734, 8.183], [6.628, 0.444, 1.15], [13.786, 2.262, 3.061], [10.675, 6.485, 6.96], [7.447, 8.771, 1.929], [2.243, 9.166, 11.673], [4.875, 7.637, 2.793], [5.567, 3.492, 10.787], [2.956, 8.775, 8.862], [13.741, 2.032, 13.674]]}}, "run_times": ["melt and quench on a learned NEP in LAMMPS, and an anneal on PET-MAD-S 1.6, 6 runs (100 atoms): 1,293 to 1,314 s each on 4 vCPUs (AMD EPYC).", "r²SCAN+rVV10 relaxation in VASP, 6 runs (100 atoms): 373 to 1,032 s each on 16 vCPUs (AMD EPYC, Intel Xeon).", "r²SCAN response to a field in VASP, 4 runs (100 atoms): 1,431 to 2,689 s each on 16 vCPUs (AMD EPYC, Intel Xeon).", "r²SCAN+rVV10 force constants in VASP, 4 runs (100 atoms): 427 to 772 s each on 16 vCPUs (AMD EPYC, Intel Xeon).", "r²SCAN+rVV10 elastic constants in VASP, 6 runs (100 atoms): 618 to 1,807 s each on 16 vCPUs (AMD EPYC, Intel Xeon).", "HSE06 levels in VASP, 4 runs (100 atoms): 122 to 213 s each on 16 vCPUs (AMD EPYC, Intel Xeon).", "r²SCAN optical spectrum in VASP, 4 runs (100 atoms): 385 to 719 s each on 16 vCPUs (AMD EPYC, Intel Xeon)."]}